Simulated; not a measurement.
{"formula": "Sc2AgAl", "space_group": "P4/mmm", "property": "plasma frequency and Fermi velocity", "method": {"name": "r²SCAN", "program": "The DFT code and BoltzTraP2 26.3.1", "known_error": "In our tests on 28 metals, its plasma frequencies missed the measured ones by 13% in the median and were mostly too high, most of all in the magnets Fe and FeSn, at 1.7 and 2.6 times the measured."}, "notes": ["BoltzTraP2 interpolated the bands from 243 irreducible k-points. The sums over the Fermi surface are at 300 K, without spin–orbit coupling. The plasma frequency is Drude's, unscreened. All electrons are taken to have one mean free path λ, which isn't calculated. Correlations that make electrons heavier are left out."], "structure": {"cell": {"a": 3.324, "c": 7.136}, "sites": [["Sc", "2g", 0, 0, 0.2485], ["Ag", "1c", 0.5, 0.5, 0], ["Al", "1d", 0.5, 0.5, 0.5]], "relaxed_in": "r²SCAN", "starting_structure": "a calculated one from the Alexandria database"}, "values": {"plasma_frequency_eV": 3.87, "rms_fermi_velocity_1e5_m_per_s": 4.48, "resistivity_times_mean_free_path_1e-16_ohm_m2": 15.4, "lowest_plasma_frequency_eV": 3.7, "highest_plasma_frequency_eV": 4.2, "resistivity_times_mean_free_path_along_best_axis_1e-16_ohm_m2": 12.2, "resistivity_times_mean_free_path_along_worst_axis_1e-16_ohm_m2": 17.8}, "ground_state": {"method": "r²SCAN", "program": "dft", "energy_above_hull_meV_per_atom": 2, "magnetic_order": "none"}, "notes_on_the_results": {"notes": ["The plasma frequency is 3.70 eV in the ab plane and 4.20 along c, with a root mean square of 3.87. On their own k-mesh, these sums have 0.56 states per eV and atom at the Fermi level.", "The resistivity times λ is 17.8 × 10⁻¹⁶ Ω m² in the ab plane and 12.2 along c, with a harmonic mean of 15.4."]}, "run_times": {"this_property": ["r²SCAN single point with band energies, 3 runs (4 atoms, 576 k-points): from 9 s (bands at 105 k-points) to 11 s (bands at 320 k-points) on 4 vCPUs (AMD EPYC), summing to 30 s.", "BoltzTraP2, band interpolation and Boltzmann transport, 2 runs (4 atoms, 4 bands): 8 s (105 irreducible k-points) and 8 s (243 irreducible k-points) on 4 vCPUs (AMD EPYC).", "Together these used 3.1 vCPU-minutes."]}}